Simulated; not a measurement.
{"formula": "VMnCoRu", "space_group": "F-43m", "property": "magnetic ground state among collinear orders", "method": {"name": "r²SCAN", "program": "dft", "known_error": "On metals of V to Ni other than oxides and halides in our tests, it told rightly whether a magnet has a net moment or is an antiferromagnet in 82 of 96, made strong magnets' net moments 14% too large on average, and gave moments to 13 of 22 that have no magnetic order. Its competing phases and elements may have used any of our builds. Put on one zero, their energies agreed within 0.13 meV per atom in nine of ten, but about one magnetic run in fifty ended in another state."}, "notes": ["The moments are spins alone, and a site's is that within a sphere whose radius is about 0.4 of its atom's shortest bond.", "The polarisation is averaged over about 0.1 eV.", "Moments that are too large can reverse the polarisation's sign, as they do in iron.", "r²SCAN puts the magnetic metals Cr, Fe and Co too low in energy beside many of their compounds, so one that has been made can seem unstable, most of all where that element is among its competing phases.", "In our tests r²SCAN made most magnetic metals' net moments too large, a few by over half. A weak moment can be several times too large, and even a large one may not be real."], "caution": "Some of these results are doubtful; see the notes after them.", "values": {"magnetic_order": "ferromagnetic", "kind_of_order_is_decided_in_this_method": true, "net_moment_μB_per_formula_unit": 4.96, "magnetisation_T": 1.13, "site_moments_μB": {"V": -0.12, "Mn": 3.52, "Co": 1.46, "Ru": 0.27}, "spin_polarisation_at_fermi_level_percent": 12, "list_of_orders": [{"order": "parallel spins", "energy_meV_per_magnetic_atom": 0}, {"order": "spins opposed in 1/4 of the Co–Mn pairs at 2.55 Å, half of the Co–Co pairs at 4.16 Å and 3/4 of the Co–Mn pairs at 4.88 Å", "energy_meV_per_magnetic_atom": 69}, {"order": "spins opposed in 1/4 of the Co–Mn pairs at 2.55 Å, half of the Co–Co pairs at 4.16 Å and 7/12 of the Co–Mn pairs at 4.88 Å", "energy_meV_per_magnetic_atom": 73}]}, "structure": {"cell": {"a": 5.888}, "sites": [["V", "4a", 0, 0, 0], ["Mn", "4b", 0.5, 0.5, 0.5], ["Co", "4c", 0.25, 0.25, 0.25], ["Ru", "4d", 0.75, 0.75, 0.75]], "relaxed_in": "r²SCAN", "starting_structure": "a calculated one from the Alexandria database"}, "ground_state": {"method": "r²SCAN", "program": "dft", "energy_above_hull_meV_per_atom": 52}, "notes_on_the_results": {"notes": ["By their coarse meshes of k-points, the list's energies can be several meV off.", "This is the lowest state found from nine collinear starts. The list's distances and energies, per Mn or Co atom, are from rougher runs with fewer k-points, on the structure relaxed from parallel spins. With the two compared states relaxed and with the full k-points, the best other state lies 55 meV per Mn or Co atom higher. The list leaves out further states, from +77 up."]}}